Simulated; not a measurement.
{"formula": "Hf2PdZn3", "space_group": "P6/mmm", "property": "relaxed structure and formation energy", "method": {"name": "r²SCAN", "program": "dft", "known_error": "On alloys and other crystals with few anions or none in our tests, it missed measured formation enthalpies by 0.05 eV per atom and volumes by 1.5% on average. Its competing phases and elements may have used any of our builds. Put on one zero, their energies agreed within 0.13 meV per atom in nine of ten, but about one magnetic run in fifty ended in another state."}, "notes": ["A learned potential took the relaxation's first steps, and DFT finished it. No distortion of lower symmetry was looked for, except any that an order of spins or orbitals brings, so the crystal may be unstable against one.", "The values with spin–orbit coupling rest on a further run, with no atom moved. All the others leave it out.", "The hull is built from a list of measured and predicted phases of these elements, in the same method. Most of those were relaxed by a learned potential and then loosely by DFT, which in a few left the potential's cell as it was.", "In our tests the cohesive energies of 22 transition metals missed by 0.4 eV per atom on average, and a compound carries its elements' errors in proportion.", "The states at the Fermi level are averaged over about 0.1 eV.", "A label such as Hf1 counts that element's sites, in the structure's order.", "The formation energy is relative to hcp Hf, fcc Pd (ferromagnetic in r²SCAN, unlike the real metal; the moments lower that metal by about 10 meV per Pd atom) and hcp Zn.", "Our list of phases has no other structure of this formula, so none was compared."], "values": {"formation_energy_eV_per_atom": -0.385, "energy_above_hull_meV_per_atom": 51, "cohesive_energy_eV_per_atom": 3.92, "band_gap_eV": 0.0, "states_at_fermi_level_per_eV_per_atom": 0.64, "unenhanced_sommerfeld_coefficient_mJ_per_K2_per_mol_of_atoms": 1.51, "density_g_per_cm3": 10.98, "volume_Å3_per_atom": 16.62, "magnetic_order": "none", "formation_energy_with_spin_orbit_eV_per_atom": -0.384, "band_gap_with_spin_orbit_eV": 0.0, "states_at_fermi_level_with_spin_orbit_per_eV_per_atom": 0.64, "dimensions_of_bonding": 3, "is_polar": false, "nearest_neighbours_Å": {"Zn–Zn": 2.46, "Pd–Zn": 2.54, "Hf–Zn": 2.9, "Hf–Pd": 2.93}, "neighbours": {"Hf1": "12 Zn at 2.90 Å and 2 Hf at 3.07 Å", "Hf2": "4 Pd at 2.93 Å, 8 Zn at 2.95 Å and 2 Hf at 3.07 Å", "Pd": "3 Zn at 2.54 Å, 6 Hf at 2.93 Å and 2 Pd at 3.07 Å", "Zn": "4 Zn (2 at 2.46 and 2 at 3.07 Å), 1 Pd at 2.54 Å and 6 Hf (2 at 2.90 and 4 at 2.95 Å)"}, "lowest_mixture_of_other_formulas": [{"formula": "HfZn2", "space_group": "Fd-3m", "share_of_atoms": 0.5, "formation_energy_eV_per_atom": -0.288, "structure_is_from": "the Materials Project"}, {"formula": "HfPdZn", "space_group": "Cmcm", "share_of_atoms": 0.5, "formation_energy_eV_per_atom": -0.584, "structure_is_from": "OQMD"}], "energy_above_that_mixture_meV_per_atom": 51}, "structure": {"cell": {"a": 8.662, "c": 3.069}, "sites": [["Hf", "1a", 0, 0, 0], ["Hf", "3f", 0.5, 0, 0], ["Pd", "2d", "1/3", "2/3", 0.5], ["Zn", "6m", 0.164, 0.328, 0.5]], "relaxed_in": "r²SCAN", "before_relaxation": {"source": "a calculated one from the Alexandria database", "space_group": "P6/mmm", "cell": {"a": 8.842, "c": 2.996}, "sites": [["Hf", "1a", 0, 0, 0], ["Hf", "3f", 0.5, 0, 0], ["Pd", "2d", "1/3", "2/3", 0.5], ["Zn", "6m", 0.1643, 0.3286, 0.5]]}}, "notes_on_the_results": {"notes": ["No lower state came from starting with parallel or opposed spins. The first, coarse run had moments, which died in the relaxation."]}, "run_times": {"relaxation_and_ground_state": ["The learned potential PET-MAD, first guess at the structure, which DFT may not use (12 atoms): 11 s on 4 vCPUs (AMD EPYC).", "r²SCAN single point, 9 runs (12 atoms): from 20 s (192 k-points, light settings) to 51 s (192 k-points, spin-polarised, light settings) on 4 vCPUs (Intel Xeon), summing to 5.2 min.", "r²SCAN single point, 3 runs (24 atoms, 96 k-points, spin-polarised, light settings): 11 to 26 s each on 16 vCPUs, summing to 48 s.", "r²SCAN relaxation, 3 runs (12 atoms): from 24 s (576 k-points, 4 steps) to 38 s (300 k-points, spin-polarised, 5 steps) on 16 vCPUs (Intel Xeon), summing to 88 s.", "r²SCAN single point with band energies (12 atoms, 325 k-points, bands at 128 k-points): 17 s on 16 vCPUs (Intel Xeon).", "r²SCAN single point with density of states (12 atoms, 160 k-points, 1,280-point k-mesh for the density of states): 21 s on 16 vCPUs (Intel Xeon).", "r²SCAN+SOC single point with density of states (12 atoms, 160 k-points, 1,280-point k-mesh for the density of states): 42 s on 16 vCPUs (Intel Xeon).", "Together these used 79 vCPU-minutes."]}}